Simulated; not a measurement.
{"formula": "BaMg2Ga6", "space_group": "Immm", "property": "plasma frequency and Fermi velocity", "method": {"name": "r²SCAN", "program": "The DFT code and BoltzTraP2 26.3.1", "known_error": "In our tests on 28 metals, its plasma frequencies missed the measured ones by 13% in the median and were mostly too high, most of all in the magnets Fe and FeSn, at 1.7 and 2.6 times the measured."}, "notes": ["BoltzTraP2 interpolated the bands from 188 irreducible k-points. The sums over the Fermi surface are at 300 K, without spin–orbit coupling. The plasma frequency is Drude's, unscreened. All electrons are taken to have one mean free path λ, which isn't calculated. Correlations that make electrons heavier are left out."], "structure": {"cell": {"a": 4.333, "b": 7.648, "c": 11.961}, "sites": [["Ba", "2a", 0, 0, 0], ["Mg", "4j", 0.5, 0, 0.3764], ["Ga", "4h", 0, 0.1633, 0.5], ["Ga", "8l", 0, 0.2908, 0.3051]], "relaxed_in": "r²SCAN", "starting_structure": "a calculated one from the Alexandria database"}, "values": {"plasma_frequency_eV": 3.92, "rms_fermi_velocity_1e5_m_per_s": 6.8, "resistivity_times_mean_free_path_1e-16_ohm_m2": 22.3, "lowest_plasma_frequency_eV": 3.48, "highest_plasma_frequency_eV": 4.37, "resistivity_times_mean_free_path_along_best_axis_1e-16_ohm_m2": 17.4, "resistivity_times_mean_free_path_along_worst_axis_1e-16_ohm_m2": 27.9}, "ground_state": {"method": "r²SCAN", "program": "dft", "energy_above_hull_meV_per_atom": 53, "magnetic_order": "none"}, "notes_on_the_results": {"notes": ["The plasma frequency is 4.37 eV along a, 3.87 along c and 3.48 along b, with a root mean square of 3.92. On their own k-mesh, these sums have 0.28 states per eV and atom at the Fermi level.", "The resistivity times λ is 17.4 × 10⁻¹⁶ Ω m² along a, 24.4 along c and 27.9 along b, with a harmonic mean of 22.3."]}, "run_times": {"this_property": ["r²SCAN single point with band energies, 3 runs (9 atoms, 288 k-points): from 8 s (bands at 77 k-points) to 17 s (bands at 320 k-points) on 16 vCPUs (AMD EPYC), summing to 39 s.", "BoltzTraP2, band interpolation and Boltzmann transport, 2 runs (9 atoms, 5 bands): 5 s (77 irreducible k-points) and 6 s (188 irreducible k-points) on 4 vCPUs (AMD EPYC).", "Together these used 11 vCPU-minutes."]}}